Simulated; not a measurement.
{"material": "amorphous La₅₀Ti₅₀", "nominal_atomic_percent": {"La": 50.0, "Ti": 50.0}, "how_its_cells_were_made": "The learned potential PET-MAD-S 1.6 cooled 6 melts of about 100 atoms (starting temperature 1400 to 1500 K) at 11 to 12 K/ps, with its pressure corrected to DFT's, to 45% of their starting temperature, and then to 300 K in a few ps. VASP, in r²SCAN at one k-point, without spin, then relaxed each glass's atoms and volume at 0 K. So fast a quench leaves more disorder than a real glass has, and the composition may really crystallise or unmix.", "caution": "Some of these results are doubtful; see the notes after them.", "cell": "Number 2 of 6. One cell's values scatter about the glass's.", "atoms_in_the_cell": {"La": 50, "Ti": 50}, "structure": {"method": "A learned potential's quench, relaxed in r²SCAN by VASP.", "cubic_cell_side_angstrom": 13.885, "positions_angstrom": {"La": [[1.17, 9.79, 5.45], [7.55, 6.52, 0.17], [12.96, 12.22, 3.96], [8.95, 7.28, 6.66], [11.8, 5.92, 13.78], [12.29, 7.49, 5.67], [11.2, 12.06, 1.13], [9.79, 4.65, 8.45], [9.08, 7.06, 10.9], [10.09, 6.53, 3.14], [4.94, 12.03, 12.91], [7.61, 11.1, 1.3], [12.51, 4.14, 6.54], [0.12, 5.41, 3.11], [11.86, 10.52, 7.29], [3.26, 11.97, 7.02], [8.48, 12.33, 11.72], [1.54, 8.35, 2.58], [3.2, 7.39, 11.57], [10.18, 9.08, 13.62], [3.37, 0.65, 10.43], [1.19, 11.39, 0.92], [5.08, 0.91, 7.16], [7.23, 8.07, 3.32], [0.34, 2.4, 12.24], [0.96, 12.78, 11.88], [4.63, 5.16, 0.39], [0.99, 8.95, 8.96], [0.26, 12.5, 8.33], [4.13, 5.88, 3.47], [1.22, 5.44, 13.43], [2.6, 3.25, 4.5], [9.44, 10.25, 4.7], [4.48, 9.65, 4.39], [6.5, 9.0, 11.96], [6.36, 11.6, 8.71], [11.73, 13.63, 12.19], [11.89, 10.32, 11.26], [1.1, 4.94, 9.66], [3.42, 10.75, 10.44], [12.88, 1.64, 8.9], [9.23, 9.79, 8.95], [11.39, 3.88, 11.39], [6.6, 12.17, 4.67], [1.69, 6.34, 6.52], [2.04, 2.29, 7.62], [4.36, 9.26, 0.93], [12.08, 9.08, 2.35], [0.4, 8.85, 12.9], [12.25, 7.11, 9.65]], "Ti": [[10.67, 1.87, 0.09], [6.16, 2.88, 4.57], [8.2, 1.5, 12.6], [8.88, 2.02, 3.22], [7.72, 3.17, 10.14], [3.54, 4.37, 11.42], [8.63, 0.2, 1.22], [11.46, 1.01, 2.6], [6.59, 5.45, 5.36], [6.17, 8.12, 9.14], [9.67, 3.93, 1.33], [9.66, 13.36, 4.06], [7.37, 4.59, 2.8], [7.12, 3.15, 7.23], [4.84, 7.13, 6.61], [9.22, 12.77, 6.86], [9.88, 1.47, 10.54], [1.35, 0.05, 5.45], [4.51, 2.19, 1.85], [13.41, 2.05, 4.25], [6.56, 5.55, 8.25], [12.94, 3.05, 1.44], [11.31, 3.66, 3.58], [7.23, 2.66, 0.93], [6.58, 9.22, 6.61], [8.55, 4.17, 12.6], [7.96, 1.06, 5.7], [3.94, 0.45, 4.06], [5.84, 0.58, 0.0], [6.02, 3.21, 12.25], [4.74, 12.66, 2.03], [4.02, 9.12, 7.87], [4.56, 4.43, 6.88], [1.36, 0.55, 2.92], [11.82, 13.73, 6.46], [9.9, 1.56, 7.81], [13.69, 0.56, 0.77], [6.54, 0.75, 2.94], [1.84, 2.74, 1.27], [6.14, 0.88, 10.85], [10.66, 1.84, 5.24], [7.95, 0.49, 8.86], [4.09, 6.25, 9.02], [6.17, 5.61, 10.98], [5.15, 3.34, 9.43], [3.65, 2.24, 13.12], [2.79, 0.22, 0.66], [2.53, 12.06, 3.71], [10.66, 13.15, 9.05], [8.87, 3.98, 5.16]]}}, "density": {"method": "The volume that VASP's r²SCAN gave after the learned potential's quench.", "known_error": "Against 31 measured amorphous metals it was 3% high on average, and its root-mean-square error in a change was 9%.", "g_per_cm3": 5.79}, "resistivity": {"method": "Calculated by the Kubo–Greenwood formula, in r²SCAN without spin, by our plane-wave PAW DFT code, at 500 eV on a shifted 3×3×3 mesh. The formula's delta function is broadened to a half-width of 0.1 eV at 1/e of its height. The conductivity is averaged over the axes. The structure is VASP's relaxed one, with no thermal motion, so the temperature enters only by the Fermi function. Spin–orbit coupling, localisation beyond the cell, and a real sample's impurities, voids and surfaces are left out.", "known_error": "It narrowly missed our bar on 93 measured amorphous metals with under 40% of Mn, Fe and Co. It was about 10% low on average, and the root-mean-square error of the logarithm was 26% (32% among films), against 53% for one constant. By a split made afterwards, the 71 that are based on transition metals give 21% against 28%, with 83% of clearly different pairs in the right order, where our bar is 85%. All ten that measure over 300 µΩ cm came out at 0.4 to 0.7 of that. Only one of the 93 held nitrogen, and none was a boride or phosphide of an early transition metal.", "cautions": ["Some of these results are doubtful; see the notes after them."], "at_300_k_microohm_cm": 155.0, "at_other_broadenings_microohm_cm": {"0.05 eV": 161.0, "0.2 eV": 150.0, "0.4 eV": 141.0}, "notes_on_the_results": {"cautions": ["In this cell, the program found no broadening at which the conductivity is level at 300 K.", "Among the checked alloys that were calculated at 100 to 200 µΩ cm, one constant did as well as this method (22%), so a small difference from another such alloy may not be real."]}}, "density_of_states": {"method": "Our sums over the same levels, in r²SCAN without spin, by our plane-wave PAW DFT code, each broadened by exp(−x²/s²) with s = 0.15 eV, and counting both spins.", "known_error": "It wasn't checked against measurements. A measured Sommerfeld coefficient is larger than the bare one, by the electrons' coupling to vibrations and spins.", "at_the_fermi_level_per_ev_and_atom": 1.3}, "notes_on_the_results": {"caution": ["Some or all of this alloy's cells have partly unmixed, into domains about as wide as a cell. So the values can depend on the cell's size, and needn't be a uniform glass's."]}, "run_times": ["r²SCAN ground state and Kubo–Greenwood sums in our DFT code (100 atoms): 725 s on 16 vCPUs (AMD EPYC)."]}